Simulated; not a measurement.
{"series": "GaN with 4 Mg on cation sites and 4 Hf on cation sites, in a cell of 48 formula units, as a film", "what_changes": "the strain", "about": "These values are gathered from the members' own records, and the series may have further members that aren't given here. A pair of members is compared in the methods that have both. The methods disagree on it if two put it in opposite orders, each by more than any stated margin, and it's otherwise too close to tell if one is within that margin. Signs are counted likewise. A percentage is null where the mean size is within the margin. Agreement between methods doesn't show that they're right.", "quantities": [{"quantity": "the wurtzite phase's gap, in eV", "methods_and_checks": ["DFT, from structures that the learned potential PET-MAD proposed. Each semilocal functional has its own relaxations, and any other method is a single point on those of r²SCAN+rVV10. A film is a bulk cell, strained from its own composition's stress-free wurtzite phase. The gap counts a defect's level. The nearest checks against measurements follow. The HSE06 gap, against AlScN, AlBN, AlYN and ZnMgO films: 12% off on 13 values (mark 10%); the changes are 39% off; 7 of 8 go the right way. This missed our marks."], "members": [{"member": "-2%", "r²SCAN+rVV10": 2.3, "r²SCAN": 2.31, "PBEsol": 1.82, "LDA": 2.03, "HSE06": 3.16}, {"member": "0%", "r²SCAN+rVV10": 2.27, "r²SCAN": 2.27, "PBEsol": 1.8, "LDA": 2.01, "HSE06": 3.11}, {"member": "2%", "r²SCAN+rVV10": 2.06, "r²SCAN": 2.06, "PBEsol": 1.6, "LDA": 1.81, "HSE06": 2.89}], "agreement": {"margin": 0.03, "all methods": {"on_each_member's_sign": {"agree": 3, "disagree": 0}, "on_each_pair's_order": {"agree": 2, "disagree": 0, "too_close_to_tell": 1}}, "r²SCAN against r²SCAN+rVV10": {"on_each_member's_sign": {"agree": 3, "disagree": 0}, "on_each_pair's_order": {"agree": 2, "disagree": 0, "too_close_to_tell": 1}, "mean_difference": 0.00333, "mean_absolute_difference_as_percent_of_the_mean_size": 0.2, "mean_absolute_difference_in_changes_between_members_as_percent_of_their_mean_size": 4.2}, "PBEsol against r²SCAN+rVV10": {"on_each_member's_sign": {"agree": 3, "disagree": 0}, "on_each_pair's_order": {"agree": 2, "disagree": 0, "too_close_to_tell": 1}, "mean_difference": -0.47, "mean_absolute_difference_as_percent_of_the_mean_size": 21.3, "mean_absolute_difference_in_changes_between_members_as_percent_of_their_mean_size": 8.3}, "LDA against r²SCAN+rVV10": {"on_each_member's_sign": {"agree": 3, "disagree": 0}, "on_each_pair's_order": {"agree": 2, "disagree": 0, "too_close_to_tell": 1}, "mean_difference": -0.26, "mean_absolute_difference_as_percent_of_the_mean_size": 11.8, "mean_absolute_difference_in_changes_between_members_as_percent_of_their_mean_size": 8.3}, "HSE06 against r²SCAN+rVV10": {"on_each_member's_sign": {"agree": 3, "disagree": 0}, "on_each_pair's_order": {"agree": 2, "disagree": 0, "too_close_to_tell": 1}, "mean_difference": 0.843, "mean_absolute_difference_as_percent_of_the_mean_size": 38.2, "mean_absolute_difference_in_changes_between_members_as_percent_of_their_mean_size": 12.5}}}, {"quantity": "the barrier to uniform reversal by the layered hexagonal structure, in meV per formula unit", "methods_and_checks": ["DFT, from structures that the learned potential PET-MAD proposed. Each semilocal functional has its own relaxations, and any other method is a single point on those of r²SCAN+rVV10. A film is a bulk cell, strained from its own composition's stress-free wurtzite phase. A barrier is its top over the starting state, so it leaves out the larger climb from any lower structure on the way. Barriers have no measured values. The nearest checks against measurements follow, for r²SCAN+rVV10. The steepest slope of a uniform reversal's energy against its polarisation, in stress-free cells, against alloy films' coercive fields: 4.0 times as large on 9 values (mark 50%). This missed our marks. In clamped AlScN it's 6 times. Films switch by nuclei and moving walls. That slope's relative changes, against those of coercive fields: the changes are 39% off; 12 of 14 go the right way. This met our marks."], "members": [{"member": "-2%", "r²SCAN+rVV10": 551.0, "r²SCAN": 538.4, "PBEsol": 523.8, "LDA": 551.4, "HSE06": 548.1}, {"member": "0%", "r²SCAN+rVV10": 439.3, "r²SCAN": 436.0, "PBEsol": 417.7, "LDA": 437.2, "HSE06": 443.1}, {"member": "2%", "r²SCAN+rVV10": 342.7, "r²SCAN": 345.9, "PBEsol": 325.3, "LDA": 338.5, "HSE06": 351.7}], "agreement": {"margin": 2.0, "all methods": {"on_each_member's_sign": {"agree": 3, "disagree": 0}, "on_each_pair's_order": {"agree": 3, "disagree": 0}}, "r²SCAN against r²SCAN+rVV10": {"on_each_member's_sign": {"agree": 3, "disagree": 0}, "on_each_pair's_order": {"agree": 3, "disagree": 0}, "mean_difference": -4.23, "mean_absolute_difference_as_percent_of_the_mean_size": 1.4, "mean_absolute_difference_in_changes_between_members_as_percent_of_their_mean_size": 7.6}, "PBEsol against r²SCAN+rVV10": {"on_each_member's_sign": {"agree": 3, "disagree": 0}, "on_each_pair's_order": {"agree": 3, "disagree": 0}, "mean_difference": -22.1, "mean_absolute_difference_as_percent_of_the_mean_size": 5.0, "mean_absolute_difference_in_changes_between_members_as_percent_of_their_mean_size": 4.7}, "LDA against r²SCAN+rVV10": {"on_each_member's_sign": {"agree": 3, "disagree": 0}, "on_each_pair's_order": {"agree": 3, "disagree": 0}, "mean_difference": -1.97, "mean_absolute_difference_as_percent_of_the_mean_size": 0.5, "mean_absolute_difference_in_changes_between_members_as_percent_of_their_mean_size": 2.2}, "HSE06 against r²SCAN+rVV10": {"on_each_member's_sign": {"agree": 3, "disagree": 0}, "on_each_pair's_order": {"agree": 3, "disagree": 0}, "mean_difference": 3.3, "mean_absolute_difference_as_percent_of_the_mean_size": 1.2, "mean_absolute_difference_in_changes_between_members_as_percent_of_their_mean_size": 5.7}}}, {"quantity": "the barrier on the lowest free path found, in meV per formula unit", "methods_and_checks": ["DFT, from structures that the learned potential PET-MAD proposed. Each semilocal functional has its own relaxations, and any other method is a single point on those of r²SCAN+rVV10. A film is a bulk cell, strained from its own composition's stress-free wurtzite phase. A barrier is its top over the starting state, so it leaves out the larger climb from any lower structure on the way. On a free path the rows of atoms needn't reverse in step, so its barrier depends on the cell's size. The main method is r²SCAN+rVV10. The other methods have only the saddle that is highest in the main one. Barriers have no measured values. The nearest checks against measurements follow, for r²SCAN+rVV10. The steepest slope of a uniform reversal's energy against its polarisation, in stress-free cells, against alloy films' coercive fields: 4.0 times as large on 9 values (mark 50%). This missed our marks. In clamped AlScN it's 6 times. Films switch by nuclei and moving walls. That slope's relative changes, against those of coercive fields: the changes are 39% off; 12 of 14 go the right way. This met our marks."], "members": [{"member": "-2%", "r²SCAN+rVV10": 113.7, "r²SCAN": 107.0, "PBEsol": 105.8, "LDA": 113.5, "HSE06": 104.2}, {"member": "0%", "r²SCAN+rVV10": 103.7, "r²SCAN": 97.8, "PBEsol": 97.0, "LDA": 103.7, "HSE06": 95.3}, {"member": "2%", "r²SCAN+rVV10": 93.7, "r²SCAN": 89.0, "PBEsol": 87.6, "LDA": 93.3, "HSE06": 87.3}], "agreement": {"margin": 2.0, "all methods": {"on_each_member's_sign": {"agree": 3, "disagree": 0}, "on_each_pair's_order": {"agree": 3, "disagree": 0}}, "r²SCAN against r²SCAN+rVV10": {"on_each_member's_sign": {"agree": 3, "disagree": 0}, "on_each_pair's_order": {"agree": 3, "disagree": 0}, "mean_difference": -5.77, "mean_absolute_difference_as_percent_of_the_mean_size": 5.6, "mean_absolute_difference_in_changes_between_members_as_percent_of_their_mean_size": 10.0}, "PBEsol against r²SCAN+rVV10": {"on_each_member's_sign": {"agree": 3, "disagree": 0}, "on_each_pair's_order": {"agree": 3, "disagree": 0}, "mean_difference": -6.9, "mean_absolute_difference_as_percent_of_the_mean_size": 6.7, "mean_absolute_difference_in_changes_between_members_as_percent_of_their_mean_size": 9.0}, "LDA against r²SCAN+rVV10": {"on_each_member's_sign": {"agree": 3, "disagree": 0}, "on_each_pair's_order": {"agree": 3, "disagree": 0}, "mean_difference": -0.2, "mean_absolute_difference_as_percent_of_the_mean_size": 0.2, "mean_absolute_difference_in_changes_between_members_as_percent_of_their_mean_size": 2.0}, "HSE06 against r²SCAN+rVV10": {"on_each_member's_sign": {"agree": 3, "disagree": 0}, "on_each_pair's_order": {"agree": 3, "disagree": 0}, "mean_difference": -8.1, "mean_absolute_difference_as_percent_of_the_mean_size": 7.8, "mean_absolute_difference_in_changes_between_members_as_percent_of_their_mean_size": 15.5}}}, {"quantity": "the polarisation that reverses by the layered hexagonal structure, in μC/cm²", "methods_and_checks": ["DFT, from structures that the learned potential PET-MAD proposed. Each semilocal functional has its own relaxations, and any other method is a single point on those of r²SCAN+rVV10. A film is a bulk cell, strained from its own composition's stress-free wurtzite phase. The nearest checks against measurements follow, for r²SCAN+rVV10. The polarisation, against the remanent one of AlScN, AlBN, AlYN, AlGdN, GaScN and ZnMgO films: 7% off on 15 values (mark 10%); the changes are 37% off; 6 of 6 go the right way. This met our marks."], "members": [{"member": "-2%", "r²SCAN+rVV10": 135.8, "r²SCAN": 135.1, "PBEsol": 135.5, "LDA": 138.3}, {"member": "0%", "r²SCAN+rVV10": 126.7, "r²SCAN": 126.2, "PBEsol": 126.4, "LDA": 128.9}, {"member": "2%", "r²SCAN+rVV10": 118.0, "r²SCAN": 117.9, "PBEsol": 117.8, "LDA": 119.9}], "agreement": {"margin": 0.3, "all methods": {"on_each_member's_sign": {"agree": 3, "disagree": 0}, "on_each_pair's_order": {"agree": 3, "disagree": 0}}, "r²SCAN against r²SCAN+rVV10": {"on_each_member's_sign": {"agree": 3, "disagree": 0}, "on_each_pair's_order": {"agree": 3, "disagree": 0}, "mean_difference": -0.433, "mean_absolute_difference_as_percent_of_the_mean_size": 0.3, "mean_absolute_difference_in_changes_between_members_as_percent_of_their_mean_size": 3.4}, "PBEsol against r²SCAN+rVV10": {"on_each_member's_sign": {"agree": 3, "disagree": 0}, "on_each_pair's_order": {"agree": 3, "disagree": 0}, "mean_difference": -0.267, "mean_absolute_difference_as_percent_of_the_mean_size": 0.2, "mean_absolute_difference_in_changes_between_members_as_percent_of_their_mean_size": 0.6}, "LDA against r²SCAN+rVV10": {"on_each_member's_sign": {"agree": 3, "disagree": 0}, "on_each_pair's_order": {"agree": 3, "disagree": 0}, "mean_difference": 2.2, "mean_absolute_difference_as_percent_of_the_mean_size": 1.7, "mean_absolute_difference_in_changes_between_members_as_percent_of_their_mean_size": 3.4}}}]}